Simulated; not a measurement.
{"material": "Rh(111) on KMgF₃(110) (cubic perovskite structure)", "family": "metal films on oxides and halides", "design": {"metal": "Rh(111)", "substrate": "KMgF3(110)"}, "interface": "Rh(111) on KMgF₃(110) (cubic perovskite structure)", "metal_structure": "fcc", "model": "A clean film on a clean face, at 0 K. It is strained to a common cell with at least six of its atoms to a layer, and never to a smaller one or a multiple of that, even where the two lattices match, so it usually meets the face at many different sites. The work of adhesion is the work to part them, or twice the metal's surface energy if that is less. The contact angle follows from it by the Young–Dupré equation.", "method": "r²SCAN+rVV10 with PAW at 450 eV, in the DFT code. The learned potential PET-MAD searched for the face's reconstruction and the film's placing, and DFT relaxed the lowest that it found, with the ceramic's lower half held and the film's outer layers rigid. There is no dipole correction. Each material's crystal and surface energy, and an insulator's band edges, were calculated once beforehand, and aren't among this design's timed runs.", "check_against_measurements": {"summary": "The work of adhesion was compared with published wetting, mostly read at second hand (Harding 1970, Ogino 1973, Li 1992, Gladkikh 2015, and others). Nearly all is of liquid drops, whose works were divided by 0.78, the median ratio of the liquids' measured tensions to the calculated surface energies. On 46 pairs, changes were 0.73 J/m² off, against 0.84 for predicting none, but changes of substrate alone were no better than predicting none, and Fe, Co and Ni on silica came out about 1 J/m² too low. So the least change is supported only for a change of metal. A single contact angle, fitted to all pairs, does better, at 0.60. Pairs that reacted in the laboratory were left out, though some are allowed here, such as Ti on MgO. The angle was not scored, and the height and the barrier are unchecked. Three pairs that were found later, on Y₂O₃ and BaTiO₃, were missed by 0.4 to 0.6 J/m², and leave those figures nearly as they are. Only 16 of the listed crystals were compared, so the rest are unchecked, as are films of Sb, Bi and compounds.", "properties": {"work of adhesion": {"bar": "missed, with an error in a change of 0.73 J/m² where at most 0.45 was allowed, and 73% of signs right where 80% were needed", "least_change_taken_as_resolved": "0.8 J/m²"}}, "failed": {"a work of adhesion's change between two substrates": "an error in a change of 0.68 J/m², against a bar of 0.45 and 0.60 for predicting no change"}}, "warnings": ["This face is polar, so half of its outermost plane was moved to the slab's other side. A real one may be compensated otherwise."], "work_of_adhesion_J_per_m2": 0.59, "work_to_part_J_per_m2": 0.59, "work_to_part_before_sides_relax_J_per_m2": 0.67, "work_to_part_by_PET_MAD_J_per_m2": 0.26, "given_back_as_sides_relax_J_per_m2": {"film": 0.02, "ceramic": 0.05}, "contact_angle_degrees": 141, "metal_surface_energy_J_per_m2": 2.67, "ceramic_surface_energy_mean_of_both_faces_J_per_m2": 0.98, "first_layer_above_highest_ceramic_atom_angstrom": 2.19, "first_layer_to_nearest_ceramic_atom": {"Rh–F": {"least_angstrom": 2.26, "mean_angstrom": 2.97, "film_atoms": 11, "film_atoms_near_the_least": 3, "near_means_within_angstrom": 0.35}, "Rh–K": {"least_angstrom": 3.34, "mean_angstrom": 3.83, "film_atoms": 11, "film_atoms_near_the_least": 6, "near_means_within_angstrom": 0.35}, "Rh–Mg": {"least_angstrom": 3.48, "mean_angstrom": 3.94, "film_atoms": 11, "film_atoms_near_the_least": 5, "near_means_within_angstrom": 0.35}}, "in_the_top_angstrom_of_a_cell_of_the_bare_face": "1 F and 1 K", "area_angstrom2": 66.6, "film_principal_strains": [0.0193, -0.0441], "angle_as_laid_between_film_shortest_in_plane_bond_and_face_shortest_repeat_degrees": 11.4, "k_mesh": [4, 3, 1], "electron_barrier_with_HSE06_edges_eV": 3.81, "ceramic_HSE06_gap_on_its_mesh_eV": 9.72, "barrier_range_over_the_middle_atoms_eV": 0.34, "barrier_definition": "The bulk's HSE06 conduction edge, lined up on the electrostatic potential at the slab's middle atoms, less the slab's r²SCAN+rVV10 Fermi level. The range is the span of those atoms' line-ups. That span is between single sites of a thin, relaxed slab, and isn't the mean's error. In 173 test designs the innermost atoms alone moved the mean by at most about 0.25 eV.", "bulk_HSE06_and_r2SCAN_edges_seconds_on_16_CPUs": 21, "crystals": ["KMgF₃ is indexed in Pm-3m, with a = 3.962 Å, as DFT relaxed it. It started from the Crystallography Open Database's entry 9006966, which PET-MAD relaxed first."], "structure_relaxed_by_PET_MAD": {"cell_angstrom": [[-5.603, 3.962, 0.0], [-5.603, -7.924, 0.0], [0.0, 0.0, 27.702]], "elements": ["F", "F", "F", "K", "K", "K", "Mg", "Mg", "Mg", "F", "F", "F", "F", "F", "F", "F", "F", "F", "K", "K", "K", "Mg", "Mg", "Mg", "F", "F", "F", "F", "F", "F", "F", "F", "F", "K", "K", "K", "Mg", "Mg", "Mg", "F", "F", "F", "F", "F", "F", "Rh", "Rh", "Rh", "Rh", "Rh", "Rh", "Rh", "Rh", "Rh", "Rh", "Rh", "Rh", "Rh", "Rh", "Rh", "Rh", "Rh", "Rh", "Rh", "Rh", "Rh", "Rh", "Rh", "Rh", "Rh", "Rh", "Rh", "Rh", "Rh", "Rh", "Rh", "Rh", "Rh", "Rh", "Rh", "Rh", "Rh", "Rh", "Rh", "Rh", "Rh", "Rh", "Rh", "Rh"], "positions_angstrom": [[-6.983, -1.983, 5.5], [-6.983, -5.945, 5.5], [-6.983, 1.979, 5.5], [-5.723, -3.965, 6.448], [-0.12, -0.002, 6.448], [-5.723, -0.002, 6.448], [-8.352, -1.982, 6.76], [-8.352, -5.945, 6.76], [-2.749, -1.982, 6.76], [-8.596, -3.963, 6.668], [-2.992, -0.001, 6.668], [-2.992, -3.963, 6.668], [-7.162, -1.981, 8.272], [-7.162, -5.944, 8.272], [-1.559, -1.981, 8.272], [-4.391, -5.944, 7.838], [-4.391, 1.98, 7.838], [-4.391, -1.982, 7.838], [-8.405, -3.962, 9.455], [-2.802, -0.0, 9.455], [-2.802, -3.962, 9.455], [-5.603, -1.981, 9.455], [-5.603, -5.943, 9.455], [-5.603, 1.981, 9.455], [-5.603, -3.962, 9.455], [0.0, 0.0, 9.455], [-5.603, 0.0, 9.455], [-9.674, -1.986, 10.702], [-4.071, 1.981, 10.711], [-4.073, -1.988, 10.72], [-6.838, -1.99, 11.089], [-6.842, -5.948, 11.078], [-6.822, 1.957, 11.075], [-5.546, -3.964, 12.401], [-11.176, -3.974, 12.337], [-5.513, -0.042, 12.435], [-8.46, -2.0, 12.216], [-2.835, 1.984, 12.21], [-2.803, -2.007, 12.184], [-8.251, -3.967, 12.277], [-2.684, -0.008, 12.27], [-8.257, -0.031, 12.277], [-4.166, -2.062, 13.468], [-4.35, -6.014, 13.409], [-4.283, 2.05, 13.435], [-10.487, -2.733, 15.596], [-13.536, 0.509, 15.66], [-11.022, -0.223, 15.736], [-12.564, -4.536, 15.627], [-10.003, -5.275, 15.588], [-13.028, -2.015, 15.668], [-14.58, -6.318, 15.61], [-12.034, -7.061, 15.685], [-15.085, -3.816, 15.728], [-14.038, -8.844, 15.677], [-17.147, -5.628, 15.692], [-11.568, -1.655, 17.856], [-9.018, -2.366, 17.838], [-12.083, 0.867, 17.855], [-13.593, -3.449, 17.855], [-11.031, -4.158, 17.739], [-14.123, -0.932, 17.828], [-15.646, -5.242, 17.854], [-13.122, -5.976, 17.809], [-16.158, -2.718, 17.856], [-15.131, -7.764, 17.85], [-12.593, -8.495, 17.839], [-12.625, -0.555, 20.015], [-10.078, -1.276, 20.015], [-7.531, -1.996, 20.015], [-14.662, -2.356, 20.015], [-12.115, -3.077, 20.015], [-9.568, -3.797, 20.015], [-16.7, -4.157, 20.015], [-14.153, -4.878, 20.015], [-11.606, -5.598, 20.015], [-16.19, -6.679, 20.015], [-13.643, -7.399, 20.015], [-10.587, -2.716, 22.202], [-13.643, 0.525, 22.202], [-11.096, -0.195, 22.202], [-12.625, -4.518, 22.202], [-10.078, -5.238, 22.202], [-13.134, -1.996, 22.202], [-14.662, -6.318, 22.202], [-12.115, -7.039, 22.202], [-15.172, -3.797, 22.202], [-14.153, -8.84, 22.202], [-17.209, -5.598, 22.202]]}, "structure_relaxed_by_DFT": {"cell_angstrom": [[-5.603, 3.962, 0.0], [-5.603, -7.924, 0.0], [0.0, 0.0, 27.702]], "elements": ["F", "F", "F", "K", "K", "K", "Mg", "Mg", "Mg", "F", "F", "F", "F", "F", "F", "F", "F", "F", "K", "K", "K", "Mg", "Mg", "Mg", "F", "F", "F", "F", "F", "F", "F", "F", "F", "K", "K", "K", "Mg", "Mg", "Mg", "F", "F", "F", "F", "F", "F", "Rh", "Rh", "Rh", "Rh", "Rh", "Rh", "Rh", "Rh", "Rh", "Rh", "Rh", "Rh", "Rh", "Rh", "Rh", "Rh", "Rh", "Rh", "Rh", "Rh", "Rh", "Rh", "Rh", "Rh", "Rh", "Rh", "Rh", "Rh", "Rh", "Rh", "Rh", "Rh", "Rh", "Rh", "Rh", "Rh", "Rh", "Rh", "Rh", "Rh", "Rh", "Rh", "Rh", "Rh"], "positions_angstrom": [[-6.983, -1.983, 5.5], [-6.983, -5.945, 5.5], [-6.983, 1.979, 5.5], [-5.723, -3.965, 6.448], [-0.12, -0.002, 6.448], [-5.723, -0.002, 6.448], [-8.352, -1.982, 6.76], [-8.352, -5.945, 6.76], [-2.749, -1.982, 6.76], [-8.596, -3.963, 6.668], [-2.992, -0.001, 6.668], [-2.992, -3.963, 6.668], [-7.162, -1.981, 8.272], [-7.162, -5.944, 8.272], [-1.559, -1.981, 8.272], [-4.391, -5.944, 7.838], [-4.391, 1.98, 7.838], [-4.391, -1.982, 7.838], [-8.405, -3.962, 9.455], [-2.802, 0.0, 9.455], [-2.802, -3.962, 9.455], [-5.603, -1.981, 9.455], [-5.603, -5.943, 9.455], [-5.603, 1.981, 9.455], [-5.603, -3.962, 9.455], [0.0, 0.0, 9.455], [-5.603, 0.0, 9.455], [-9.665, -1.984, 10.674], [-4.065, 1.981, 10.682], [-4.063, -1.986, 10.687], [-6.838, -1.986, 11.064], [-6.851, -5.946, 11.044], [-6.83, 1.962, 11.045], [-5.534, -3.968, 12.348], [-11.185, -3.971, 12.296], [-5.508, -0.031, 12.377], [-8.455, -2.001, 12.211], [-2.835, 1.99, 12.205], [-2.8, -2.002, 12.175], [-8.263, -3.964, 12.215], [-2.705, -0.003, 12.208], [-8.279, -0.028, 12.213], [-4.184, -2.048, 13.437], [-4.372, -6.028, 13.37], [-4.32, 2.066, 13.389], [-10.492, -2.7, 15.574], [-13.552, 0.521, 15.632], [-11.029, -0.194, 15.682], [-12.561, -4.521, 15.615], [-10.008, -5.261, 15.567], [-13.041, -1.999, 15.639], [-14.607, -6.307, 15.589], [-12.053, -7.044, 15.642], [-15.09, -3.798, 15.682], [-14.061, -8.833, 15.651], [-17.157, -5.605, 15.652], [-11.567, -1.638, 17.825], [-9.019, -2.351, 17.809], [-12.082, 0.885, 17.83], [-13.601, -3.429, 17.824], [-11.042, -4.144, 17.738], [-14.124, -0.914, 17.794], [-15.648, -5.227, 17.828], [-13.117, -5.954, 17.784], [-16.159, -2.708, 17.821], [-15.132, -7.751, 17.815], [-12.589, -8.476, 17.817], [-12.627, -0.543, 19.976], [-10.08, -1.264, 19.976], [-7.533, -1.984, 19.976], [-14.664, -2.344, 19.976], [-12.118, -3.065, 19.976], [-9.571, -3.785, 19.976], [-16.702, -4.145, 19.976], [-14.155, -4.866, 19.976], [-11.608, -5.586, 19.976], [-16.193, -6.666, 19.976], [-13.646, -7.387, 19.976], [-10.589, -2.704, 22.164], [-13.646, 0.537, 22.164], [-11.099, -0.183, 22.164], [-12.627, -4.505, 22.164], [-10.08, -5.226, 22.164], [-13.136, -1.984, 22.164], [-14.664, -6.306, 22.164], [-12.118, -7.027, 22.164], [-15.174, -3.785, 22.164], [-14.155, -8.828, 22.164], [-17.212, -5.586, 22.164]]}, "run_times": ["search of a film's placings with PET-MAD (89 atoms): 34 s on 16 vCPUs (Intel Xeon).", "r²SCAN+rVV10 relaxation of a slab, 5 runs (44 to 89 atoms): 26 to 246 s each on 16 vCPUs (AMD EPYC, Intel Xeon).", "r²SCAN+rVV10 levels of a slab (89 atoms): 59 s on 16 vCPUs (AMD EPYC)."]}